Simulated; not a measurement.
{"formula": "SrMg(SO4)2", "space_group": "R-3", "property": "vacancy", "of": {"defect": "Sr vacancy", "charge": 0}, "method": {"name": "r²SCAN supercell, relaxed in a fixed cell", "program": "dft", "known_error": "In 25 pure metals the vacancy's energy was 0.3 eV from the measured one on average and up to 1.1 eV off, and five vacancies other than O's in compounds with a gap were 0.2 to 1.1 eV too low; no alloy or metallic compound was checked, and of magnetic compounds only two oxides, whose O vacancies were 0.3 and 0.9 eV too high."}, "notes": ["It is in a supercell of 84 atoms that repeats every 10.2 Å.", "In the compound the chemical potential of Sr is at most its element's, and wherever it is lower, the vacancy costs less by as much.", "Only the neutral defect was calculated, though in a crystal with a gap a charged one may cost less.", "The remaining notes are on the crystal's structure and ground state.", "The gap in r²SCAN is typically 20 to 30% too narrow, by our tests."], "caution": "Some of these results are doubtful; see the notes after them.", "values": {"formation_energy_with_its_atom_put_in_its_element_eV": 11.81, "the_same_with_no_atom_moved_eV": 12.23, "element_as": "fcc Sr (space group Fm-3m, ferromagnetic in r²SCAN, unlike the real metal; the moments lower that metal by about 8 meV per Sr atom)", "change_of_net_moment_muB": 2.0}, "structure": {"cell": {"a": 4.794, "c": 21.244}, "sites": [["Sr", "3a", 0, 0, 0], ["Mg", "3b", 0, 0, 0.5], ["S", "6c", 0, 0, 0.2467], ["O", "6c", 0, 0, 0.3166], ["O", "18f", 0.0113, 0.2988, 0.2255]], "relaxed_in": "r²SCAN", "starting_structure": "a calculated one from the Alexandria database"}, "ground_state": {"method": "r²SCAN", "program": "dft", "energy_above_hull_meV_per_atom": 20, "magnetic_order": "none"}, "notes_on_the_results": {"notes": ["Relaxing moves the nearest atoms: 12 O by 0.09 Å outwards on average; 6 S by 0.01 Å outwards.", "The crystal's gap in r²SCAN is 7.07 eV, and the vacancy leaves 2.0 empty states about 0.2 eV above the valence band. Its filled levels lie up to about 0.2 eV above the valence band.", "Many real oxides, nitrides and halides trap a hole on one or two anions beside a cation's vacancy, and a functional without exact exchange tends to spread it. So such a vacancy's empty levels may lie much deeper in the gap, and nothing here shows that it is a shallow acceptor.", "A learned potential (PET-OMat) gave DFT its first guess, and found no other low minimum by pushing the atoms around this vacancy. Four further starting structures for DFT had a new bond between two of the vacancy's anions. Those gave no clearly lower form."]}, "run_times": {"this_property": ["The learned potential PET-OMat, relaxations of a supercell with a vacancy (83 atoms, 1 defect position): 93 s on 16 vCPUs (Intel Xeon).", "r²SCAN relaxation in a fixed cell, 11 runs (9 k-points): from 18 s (83 atoms, 5 steps) to 2.4 min (83 atoms, 9 steps) on 16 vCPUs, summing to 11 min.", "r²SCAN single point, 22 runs (83 atoms, spin-polarised): from 11 s to 1.7 min (both of those: 9 k-points) on 16 vCPUs, summing to 18 min.", "r²SCAN single point, 2 runs (12 atoms): 7 s (63 k-points) and 10 s (189 k-points) on 4 vCPUs (Intel Xeon).", "Together these used 8.3 vCPU-hours.", "Its runs, timed or not, include those on the perfect crystal, but not any shared ones behind its element's energy."]}}